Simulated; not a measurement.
{"material": "amorphous Y₀.₈Ta₀.₂O₁.₀₃N₀.₄₄ on 4H-SiC", "family": "amorphous insulators on GaN and silicon carbide", "design": {"channel": "4H-SiC", "host": "Y", "guest": "Ta", "share": 0.2, "nitrogen": 0.3}, "what": "one periodic stack of amorphous Y₀.₈Ta₀.₂O₁.₀₃N₀.₄₄ and 4H-SiC(0001), with two interfaces", "formula": "Ta8Y31C120H24N21O47Si120", "method": "Quenched from the melt with the learned potential PET-MAD, and partly relaxed in r²SCAN with the channel's inner planes held. The barriers use this stack's line-up, HSE06 edges for the channel, and dielectric-dependent PBE0 edges for the vibrating glass. The channel is two mirrored halves, whose backs are capped with hydrogen and face each other across a gap.", "check_against_measurements": {"summary": "Barriers for holes were compared with 18 photoemission values from three groups, mostly of simple oxides on GaN. A change of insulator within one group's values was 0.63 eV off, against 1.03 eV for predicting no change, but among the metal oxides alone it was hardly better than predicting no change. Barriers for electrons failed the same check (1.6 eV off, no better than no change), and oxynitrides, the interface's own dipole and the other properties are unchecked.", "properties": {"barrier for holes": {"bar": "missed, with an error in a change of 0.63 eV, where 0.5 was allowed and predicting no change gives 1.03", "least_change_taken_as_resolved": "0.65 eV"}}, "failed": {"barrier for electrons": "an error in a change of 1.63 eV, against a bar of 0.50 and 1.60 for predicting no change"}}, "known_limit": "Against 12 measured cases on GaN and SiC, ten of this method's conduction edges were within about 0.8 eV, as often high as low. MgO's was about 3 eV too low, and that of an oxide of Al and Ti 1.5 eV too high. So a change in the barrier for electrons between insulators was no better than predicting none.", "caveats": ["By our own rule, a cell is partly crystallised if its cations' strongest Bragg peak is over half a perfect crystal's. Glassy ones have 0.15 to 0.4 of it, and some lie between.", "The hybrid's gaps of these glasses can miss those of real films by about 2 eV either way. Silica's is 9.9 eV against a measured 8.9 (Afanas'ev and Stesmans, 2000), and MgO's barriers on GaN are 2.3 eV for holes and 0.1 for electrons, against a measured 1.2 and 2.8 (Supardan and colleagues, 2019)."], "quench_ps": 13.8, "partly_crystallised": false, "strongest_bragg_peak_of_the_cations": 0.292, "barriers_ev": {"electrons": 0.211, "holes": 0.885}, "r2scan_gap_at_one_k_point_ev": 0.825, "largest_force_left_ev_angstrom": 0.167, "structure_from_learned_potential": {"lattice_angstrom": [[9.228, 5.328, 0.0], [-9.228, 5.328, 0.0], [0.0, 0.0, 47.471]], "sites_fractional": [["Si", 0.0006, 0.5018, 0.5775], ["Si", 0.1683, 0.8374, 0.5771], ["Si", 0.9983, 0.9986, 0.5776], ["Si", 0.1486, 0.3235, 0.5774], ["Si", 0.3327, 0.6626, 0.5789], ["Si", 0.3324, 0.1783, 0.5798], ["Si", 0.5102, 0.5049, 0.577], ["Si", 0.6683, 0.8362, 0.57], ["Si", 0.4937, 0.0082, 0.5785], ["Si", 0.6747, 0.3362, 0.5787], ["Si", 0.8411, 0.6711, 0.5783], ["Si", 0.8146, 0.1485, 0.5784], ["C", 0.1703, 0.6684, 0.5647], ["C", 0.3305, 0.0065, 0.5644], ["C", 0.1626, 0.1668, 0.564], ["C", 0.3315, 0.4949, 0.5661], ["C", 0.498, 0.8353, 0.5661], ["C", 0.506, 0.3372, 0.5649], ["C", 0.6718, 0.6703, 0.5635], ["C", 0.8345, 0.9988, 0.5624], ["C", 0.6612, 0.1656, 0.5638], ["C", 0.8359, 0.5035, 0.5643], ["C", 0.0018, 0.8348, 0.5637], ["C", 0.9871, 0.3276, 0.5645], ["Si", 0.1671, 0.6667, 0.5246], ["Si", 0.3329, 0.0022, 0.5248], ["Si", 0.1664, 0.1666, 0.5246], ["Si", 0.3322, 0.4981, 0.5251], ["Si", 0.4988, 0.8339, 0.5242], ["Si", 0.5008, 0.3332, 0.5249], ["Si", 0.668, 0.6667, 0.5234], ["Si", 0.8346, 0.0008, 0.5231], ["Si", 0.6656, 0.1672, 0.5245], ["Si", 0.8338, 0.5003, 0.5246], ["Si", 0.0007, 0.8336, 0.5243], ["Si", 0.997, 0.332, 0.5247], ["C", 0.1667, 0.5, 0.5111], ["C", 0.3333, 0.8333, 0.5111], ["C", 0.1667, 1.0, 0.5111], ["C", 0.3333, 0.3333, 0.5111], ["C", 0.5, 0.6667, 0.5111], ["C", 0.5, 0.1667, 0.5111], ["C", 0.6667, 0.5, 0.5111], ["C", 0.8333, 0.8333, 0.5111], ["C", 0.6667, 1.0, 0.5111], ["C", 0.8333, 0.3333, 0.5111], ["C", 0.0, 0.6667, 0.5111], ["C", 0.0, 0.1667, 0.5111], ["Si", 0.1667, 0.5, 0.4712], ["Si", 0.3333, 0.8333, 0.4712], ["Si", 0.1667, 1.0, 0.4712], ["Si", 0.3333, 0.3333, 0.4712], ["Si", 0.5, 0.6667, 0.4712], ["Si", 0.5, 0.1667, 0.4712], ["Si", 0.6667, 0.5, 0.4712], ["Si", 0.8333, 0.8333, 0.4712], ["Si", 0.6667, 1.0, 0.4712], ["Si", 0.8333, 0.3333, 0.4712], ["Si", 0.0, 0.6667, 0.4712], ["Si", 0.0, 0.1667, 0.4712], ["C", 0.1667, 0.6667, 0.4579], ["C", 0.3333, 0.0, 0.4579], ["C", 0.1667, 0.1667, 0.4579], ["C", 0.3333, 0.5, 0.4579], ["C", 0.5, 0.8333, 0.4579], ["C", 0.5, 0.3333, 0.4579], ["C", 0.6667, 0.6667, 0.4579], ["C", 0.8333, 0.0, 0.4579], ["C", 0.6667, 0.1667, 0.4579], ["C", 0.8333, 0.5, 0.4579], ["C", 0.0, 0.8333, 0.4579], ["C", 0.0, 0.3333, 0.4579], ["Si", 0.1667, 0.6667, 0.4182], ["Si", 0.3333, 0.0, 0.4182], ["Si", 0.1667, 0.1667, 0.4182], ["Si", 0.3333, 0.5, 0.4182], ["Si", 0.5, 0.8333, 0.4182], ["Si", 0.5, 0.3333, 0.4182], ["Si", 0.6667, 0.6667, 0.4182], ["Si", 0.8333, 0.0, 0.4182], ["Si", 0.6667, 0.1667, 0.4182], ["Si", 0.8333, 0.5, 0.4182], ["Si", 0.0, 0.8333, 0.4182], ["Si", 0.0, 0.3333, 0.4182], ["C", 1.0, 0.5, 0.405], ["C", 0.1667, 0.8333, 0.405], ["C", 0.0, 0.0, 0.405], ["C", 0.1667, 0.3333, 0.405], ["C", 0.3333, 0.6667, 0.405], ["C", 0.3333, 0.1667, 0.405], ["C", 0.5, 0.5, 0.405], ["C", 0.6667, 0.8333, 0.405], ["C", 0.5, 1.0, 0.405], ["C", 0.6667, 0.3333, 0.405], ["C", 0.8333, 0.6667, 0.405], ["C", 0.8333, 0.1667, 0.405], ["Si", 1.0, 0.5, 0.3651], ["Si", 0.1667, 0.8333, 0.3651], ["Si", 0.0, 0.0, 0.3651], ["Si", 0.1667, 0.3333, 0.3651], ["Si", 0.3333, 0.6667, 0.3651], ["Si", 0.3333, 0.1667, 0.3651], ["Si", 0.5, 0.5, 0.3651], ["Si", 0.6667, 0.8333, 0.3651], ["Si", 0.5, 1.0, 0.3651], ["Si", 0.6667, 0.3333, 0.3651], ["Si", 0.8333, 0.6667, 0.3651], ["Si", 0.8333, 0.1667, 0.3651], ["C", 0.1667, 0.6667, 0.3518], ["C", 0.3333, 0.0, 0.3518], ["C", 0.1667, 0.1667, 0.3518], ["C", 0.3333, 0.5, 0.3518], ["C", 0.5, 0.8333, 0.3518], ["C", 0.5, 0.3333, 0.3518], ["C", 0.6667, 0.6667, 0.3518], ["C", 0.8333, 0.0, 0.3518], ["C", 0.6667, 0.1667, 0.3518], ["C", 0.8333, 0.5, 0.3518], ["C", 0.0, 0.8333, 0.3518], ["C", 0.0, 0.3333, 0.3518], ["H", 0.1667, 0.6667, 0.3293], ["H", 0.3333, 0.0, 0.3293], ["H", 0.1667, 0.1667, 0.3293], ["H", 0.3333, 0.5, 0.3293], ["H", 0.5, 0.8333, 0.3293], ["H", 0.5, 0.3333, 0.3293], ["H", 0.6667, 0.6667, 0.3293], ["H", 0.8333, 0.0, 0.3293], ["H", 0.6667, 0.1667, 0.3293], ["H", 0.8333, 0.5, 0.3293], ["H", 0.0, 0.8333, 0.3293], ["H", 0.0, 0.3333, 0.3293], ["Si", 0.0001, 0.5025, 0.9975], ["Si", 0.1645, 0.8347, 0.0003], ["Si", 0.9986, 0.9968, 0.0008], ["Si", 0.1701, 0.3374, 0.9971], ["Si", 0.3372, 0.6715, 0.9994], ["Si", 0.3269, 0.1661, 0.9994], ["Si", 0.497, 0.501, 0.0008], ["Si", 0.6682, 0.8365, 0.0034], ["Si", 0.4962, 0.0022, 0.0009], ["Si", 0.6648, 0.3347, 0.9994], ["Si", 0.8336, 0.6682, 0.0009], ["Si", 0.8332, 0.1614, 0.9984], ["C", 0.1674, 0.6676, 0.0122], ["C", 0.3299, 0.0007, 0.0136], ["C", 0.1641, 0.1683, 0.0132], ["C", 0.3338, 0.5038, 0.0132], ["C", 0.4998, 0.8369, 0.014], ["C", 0.4977, 0.3338, 0.0129], ["C", 0.6658, 0.6666, 0.0135], ["C", 0.8343, 0.0004, 0.0147], ["C", 0.6669, 0.168, 0.0125], ["C", 0.8328, 0.4999, 0.0129], ["C", 0.9988, 0.8312, 0.0144], ["C", 0.9995, 0.3347, 0.0113], ["Si", 0.1665, 0.6662, 0.0524], ["Si", 0.3324, 0.0001, 0.0531], ["Si", 0.1663, 0.1675, 0.0526], ["Si", 0.3327, 0.5001, 0.0527], ["Si", 0.5001, 0.8339, 0.0535], ["Si", 0.4993, 0.3332, 0.0528], ["Si", 0.6666, 0.6667, 0.0535], ["Si", 0.8337, 0.0006, 0.0537], ["Si", 0.6673, 0.1675, 0.0526], ["Si", 0.8336, 0.4995, 0.0527], ["Si", 0.0001, 0.833, 0.0535], ["Si", 0.0, 0.3337, 0.0517], ["C", 0.1667, 0.5, 0.0662], ["C", 0.3333, 0.8333, 0.0662], ["C", 0.1667, 1.0, 0.0662], ["C", 0.3333, 0.3333, 0.0662], ["C", 0.5, 0.6667, 0.0662], ["C", 0.5, 0.1667, 0.0662], ["C", 0.6667, 0.5, 0.0662], ["C", 0.8333, 0.8333, 0.0662], ["C", 0.6667, 1.0, 0.0662], ["C", 0.8333, 0.3333, 0.0662], ["C", 0.0, 0.6667, 0.0662], ["C", 0.0, 0.1667, 0.0662], ["Si", 0.1667, 0.5, 0.1061], ["Si", 0.3333, 0.8333, 0.1061], ["Si", 0.1667, 1.0, 0.1061], ["Si", 0.3333, 0.3333, 0.1061], ["Si", 0.5, 0.6667, 0.1061], ["Si", 0.5, 0.1667, 0.1061], ["Si", 0.6667, 0.5, 0.1061], ["Si", 0.8333, 0.8333, 0.1061], ["Si", 0.6667, 1.0, 0.1061], ["Si", 0.8333, 0.3333, 0.1061], ["Si", 0.0, 0.6667, 0.1061], ["Si", 0.0, 0.1667, 0.1061], ["C", 0.1667, 0.6667, 0.1194], ["C", 0.3333, 0.0, 0.1194], ["C", 0.1667, 0.1667, 0.1194], ["C", 0.3333, 0.5, 0.1194], ["C", 0.5, 0.8333, 0.1194], ["C", 0.5, 0.3333, 0.1194], ["C", 0.6667, 0.6667, 0.1194], ["C", 0.8333, 0.0, 0.1194], ["C", 0.6667, 0.1667, 0.1194], ["C", 0.8333, 0.5, 0.1194], ["C", 0.0, 0.8333, 0.1194], ["C", 0.0, 0.3333, 0.1194], ["Si", 0.1667, 0.6667, 0.1591], ["Si", 0.3333, 0.0, 0.1591], ["Si", 0.1667, 0.1667, 0.1591], ["Si", 0.3333, 0.5, 0.1591], ["Si", 0.5, 0.8333, 0.1591], ["Si", 0.5, 0.3333, 0.1591], ["Si", 0.6667, 0.6667, 0.1591], ["Si", 0.8333, 0.0, 0.1591], ["Si", 0.6667, 0.1667, 0.1591], ["Si", 0.8333, 0.5, 0.1591], ["Si", 0.0, 0.8333, 0.1591], ["Si", 0.0, 0.3333, 0.1591], ["C", 1.0, 0.5, 0.1723], ["C", 0.1667, 0.8333, 0.1723], ["C", 0.0, 0.0, 0.1723], ["C", 0.1667, 0.3333, 0.1723], ["C", 0.3333, 0.6667, 0.1723], ["C", 0.3333, 0.1667, 0.1723], ["C", 0.5, 0.5, 0.1723], ["C", 0.6667, 0.8333, 0.1723], ["C", 0.5, 1.0, 0.1723], ["C", 0.6667, 0.3333, 0.1723], ["C", 0.8333, 0.6667, 0.1723], ["C", 0.8333, 0.1667, 0.1723], ["Si", 1.0, 0.5, 0.2122], ["Si", 0.1667, 0.8333, 0.2122], ["Si", 0.0, 0.0, 0.2122], ["Si", 0.1667, 0.3333, 0.2122], ["Si", 0.3333, 0.6667, 0.2122], ["Si", 0.3333, 0.1667, 0.2122], ["Si", 0.5, 0.5, 0.2122], ["Si", 0.6667, 0.8333, 0.2122], ["Si", 0.5, 1.0, 0.2122], ["Si", 0.6667, 0.3333, 0.2122], ["Si", 0.8333, 0.6667, 0.2122], ["Si", 0.8333, 0.1667, 0.2122], ["C", 0.1667, 0.6667, 0.2254], ["C", 0.3333, 0.0, 0.2254], ["C", 0.1667, 0.1667, 0.2254], ["C", 0.3333, 0.5, 0.2254], ["C", 0.5, 0.8333, 0.2254], ["C", 0.5, 0.3333, 0.2254], ["C", 0.6667, 0.6667, 0.2254], ["C", 0.8333, 0.0, 0.2254], ["C", 0.6667, 0.1667, 0.2254], ["C", 0.8333, 0.5, 0.2254], ["C", 0.0, 0.8333, 0.2254], ["C", 0.0, 0.3333, 0.2254], ["H", 0.1667, 0.6667, 0.248], ["H", 0.3333, 0.0, 0.248], ["H", 0.1667, 0.1667, 0.248], ["H", 0.3333, 0.5, 0.248], ["H", 0.5, 0.8333, 0.248], ["H", 0.5, 0.3333, 0.248], ["H", 0.6667, 0.6667, 0.248], ["H", 0.8333, 0.0, 0.248], ["H", 0.6667, 0.1667, 0.248], ["H", 0.8333, 0.5, 0.248], ["H", 0.0, 0.8333, 0.248], ["H", 0.0, 0.3333, 0.248], ["O", 0.3392, 0.1438, 0.7254], ["O", 0.3623, 0.6918, 0.9652], ["O", 0.1181, 0.8301, 0.6707], ["Y", 0.1534, 0.0034, 0.6376], ["O", 0.7549, 0.4137, 0.7961], ["O", 0.8458, 0.6762, 0.6121], ["N", 0.0079, 0.5291, 0.6779], ["O", 0.1472, 0.8287, 0.9656], ["N", 0.851, 0.6805, 0.711], ["O", 0.0038, 0.3085, 0.9116], ["Y", 0.7513, 0.7649, 0.8928], ["Y", 0.9064, 0.2942, 0.6341], ["O", 0.5924, 0.0902, 0.6702], ["N", 0.5553, 0.4192, 0.6718], ["Y", 0.3417, 0.3076, 0.6953], ["O", 0.9088, 0.4775, 0.8553], ["Ta", 0.0815, 0.4036, 0.6923], ["Y", 0.6375, 0.2176, 0.7719], ["O", 0.4755, 0.0107, 0.6126], ["N", 0.265, 0.4588, 0.6739], ["O", 0.3681, 0.7945, 0.6681], ["O", 0.9286, 0.9646, 0.9059], ["Y", 0.7525, 0.0658, 0.8334], ["O", 0.0209, 0.679, 0.8146], ["Y", 0.5845, 0.9291, 0.6393], ["Y", 0.3673, 0.9568, 0.6978], ["N", 0.1025, 0.2025, 0.8536], ["O", 0.2638, 0.978, 0.8642], ["N", 0.6595, 0.8056, 0.8478], ["Y", 0.0863, 0.0156, 0.8711], ["N", 0.5321, 0.3586, 0.9125], ["O", 0.6369, 0.1147, 0.9185], ["Y", 0.1971, 0.7497, 0.7795], ["N", 0.6153, 0.0459, 0.7995], ["O", 0.3236, 0.1581, 0.9656], ["Y", 0.6576, 0.4692, 0.7158], ["O", 0.1762, 0.7583, 0.7265], ["N", 0.3469, 0.4387, 0.807], ["Y", 0.9446, 0.9678, 0.76], ["O", 0.812, 0.5982, 0.9157], ["Ta", 0.0053, 0.6827, 0.9417], ["O", 0.5261, 0.8942, 0.7167], ["Y", 0.7028, 0.6215, 0.6467], ["O", 0.5056, 0.5115, 0.9655], ["Y", 0.6196, 0.9303, 0.9432], ["Y", 0.834, 0.3023, 0.9365], ["Y", 0.4008, 0.6692, 0.829], ["N", 0.8865, 0.9644, 0.805], ["O", 0.379, 0.6926, 0.7766], ["Y", 0.4655, 0.6811, 0.694], ["O", 0.58, 0.7221, 0.922], ["O", 0.0786, 0.5026, 0.7862], ["Ta", 0.6414, 0.4863, 0.941], ["O", 0.8287, 0.6647, 0.9662], ["O", 0.1562, 0.1727, 0.7665], ["Y", 0.3374, 0.5337, 0.9362], ["O", 0.1689, 0.8387, 0.6118], ["O", 0.3391, 0.656, 0.6137], ["N", 0.7757, 0.0957, 0.6127], ["N", 0.938, 0.221, 0.6788], ["Y", 0.5603, 0.893, 0.763], ["Ta", 0.5118, 0.4129, 0.8094], ["Y", 0.7392, 0.1173, 0.7068], ["O", 0.9142, 0.7909, 0.8565], ["Y", 0.0284, 0.1465, 0.9393], ["O", 0.1166, 0.3973, 0.7306], ["O", 0.7887, 0.0188, 0.7443], ["O", 0.6734, 0.6168, 0.8032], ["O", 0.6253, 0.7633, 0.6611], ["Ta", 0.0264, 0.6928, 0.6997], ["O", 0.0124, 0.5082, 0.612], ["Ta", 0.7946, 0.7849, 0.8252], ["O", 0.3157, 0.8245, 0.8221], ["Ta", 0.2919, 0.0899, 0.7626], ["N", 0.3312, 0.2049, 0.6153], ["O", 0.6307, 0.1482, 0.8576], ["Y", 0.3287, 0.4275, 0.6306], ["N", 0.1885, 0.3511, 0.9619], ["Y", 0.1437, 0.7329, 0.8591], ["O", 0.4859, 0.996, 0.9666], ["O", 0.9899, 0.994, 0.6113], ["Ta", 0.9337, 0.4752, 0.813], ["Y", 0.5181, 0.222, 0.6434], ["O", 0.6974, 0.3369, 0.613], ["O", 0.9876, 0.978, 0.9676], ["Y", 0.4373, 0.0677, 0.8316], ["Y", 0.6742, 0.3536, 0.8734], ["O", 0.3215, 0.1118, 0.6712], ["O", 0.1197, 0.3182, 0.6118], ["N", 0.2447, 0.5925, 0.8631], ["N", 0.827, 0.1341, 0.9628], ["Y", 0.2997, 0.4755, 0.7597], ["O", 0.6905, 0.2733, 0.7276], ["N", 0.997, 0.5225, 0.9607], ["N", 0.4375, 0.2197, 0.7897], ["N", 0.4627, 0.5013, 0.7269], ["Y", 0.1091, 0.2429, 0.8102], ["Y", 0.4597, 0.1418, 0.9353], ["O", 0.9357, 0.2925, 0.8234], ["O", 0.5392, 0.5331, 0.6112], ["O", 0.103, 0.7209, 0.908], ["O", 0.1195, 0.9104, 0.7708], ["Y", 0.0586, 0.3751, 0.8688], ["Y", 0.1762, 0.6809, 0.6409], ["N", 0.5169, 0.3442, 0.8447], ["O", 0.3958, 0.9802, 0.76], ["N", 0.6555, 0.3399, 0.9625]]}, "structure_after_r2scan": {"lattice_angstrom": [[9.228, 5.328, 0.0], [-9.228, 5.328, 0.0], [0.0, 0.0, 47.471]], "sites_fractional": [["Si", 0.9973, 0.4927, 0.578], ["Si", 0.1673, 0.8292, 0.5769], ["Si", 0.0016, 0.0, 0.5778], ["Si", 0.1604, 0.3283, 0.5768], ["Si", 0.3374, 0.6646, 0.5776], ["Si", 0.3312, 0.1658, 0.5793], ["Si", 0.5058, 0.5017, 0.577], ["Si", 0.6705, 0.8346, 0.5695], ["Si", 0.4951, 0.0018, 0.5779], ["Si", 0.6682, 0.3353, 0.5792], ["Si", 0.841, 0.6698, 0.5787], ["Si", 0.8138, 0.1457, 0.5788], ["C", 0.1677, 0.6617, 0.5647], ["C", 0.3305, 0.9985, 0.5641], ["C", 0.1664, 0.1662, 0.564], ["C", 0.334, 0.4973, 0.5647], ["C", 0.5013, 0.8348, 0.5643], ["C", 0.5009, 0.3329, 0.5648], ["C", 0.6709, 0.6672, 0.5639], ["C", 0.8364, 0.9978, 0.5624], ["C", 0.6615, 0.1657, 0.5644], ["C", 0.8347, 0.5004, 0.565], ["C", 0.0028, 0.8337, 0.5641], ["C", 0.9909, 0.3236, 0.5649], ["Si", 0.1663, 0.6651, 0.5247], ["Si", 0.3329, 0.0008, 0.5246], ["Si", 0.167, 0.1663, 0.5246], ["Si", 0.3327, 0.4986, 0.5246], ["Si", 0.4998, 0.834, 0.5236], ["Si", 0.4995, 0.3323, 0.525], ["Si", 0.6679, 0.6663, 0.5235], ["Si", 0.8351, 0.0006, 0.5231], ["Si", 0.6657, 0.1675, 0.5248], ["Si", 0.8338, 0.4999, 0.525], ["Si", 0.0009, 0.8335, 0.5246], ["Si", 0.9972, 0.3308, 0.5249], ["C", 0.1667, 0.5, 0.5111], ["C", 0.3333, 0.8333, 0.5111], ["C", 0.1667, 1.0, 0.5111], ["C", 0.3333, 0.3333, 0.5111], ["C", 0.5, 0.6667, 0.5111], ["C", 0.5, 0.1667, 0.5111], ["C", 0.6667, 0.5, 0.5111], ["C", 0.8333, 0.8333, 0.5111], ["C", 0.6667, 1.0, 0.5111], ["C", 0.8333, 0.3333, 0.5111], ["C", 0.0, 0.6667, 0.5111], ["C", 0.0, 0.1667, 0.5111], ["Si", 0.1667, 0.5, 0.4712], ["Si", 0.3333, 0.8333, 0.4712], ["Si", 0.1667, 1.0, 0.4712], ["Si", 0.3333, 0.3333, 0.4712], ["Si", 0.5, 0.6667, 0.4712], ["Si", 0.5, 0.1667, 0.4712], ["Si", 0.6667, 0.5, 0.4712], ["Si", 0.8333, 0.8333, 0.4712], ["Si", 0.6667, 1.0, 0.4712], ["Si", 0.8333, 0.3333, 0.4712], ["Si", 0.0, 0.6667, 0.4712], ["Si", 0.0, 0.1667, 0.4712], ["C", 0.1667, 0.6667, 0.4579], ["C", 0.3333, 0.0, 0.4579], ["C", 0.1667, 0.1667, 0.4579], ["C", 0.3333, 0.5, 0.4579], ["C", 0.5, 0.8333, 0.4579], ["C", 0.5, 0.3333, 0.4579], ["C", 0.6667, 0.6667, 0.4579], ["C", 0.8333, 0.0, 0.4579], ["C", 0.6667, 0.1667, 0.4579], ["C", 0.8333, 0.5, 0.4579], ["C", 0.0, 0.8333, 0.4579], ["C", 0.0, 0.3333, 0.4579], ["Si", 0.1667, 0.6667, 0.4182], ["Si", 0.3333, 0.0, 0.4182], ["Si", 0.1667, 0.1667, 0.4182], ["Si", 0.3333, 0.5, 0.4182], ["Si", 0.5, 0.8333, 0.4182], ["Si", 0.5, 0.3333, 0.4182], ["Si", 0.6667, 0.6667, 0.4182], ["Si", 0.8333, 0.0, 0.4182], ["Si", 0.6667, 0.1667, 0.4182], ["Si", 0.8333, 0.5, 0.4182], ["Si", 0.0, 0.8333, 0.4182], ["Si", 0.0, 0.3333, 0.4182], ["C", 1.0, 0.5, 0.405], ["C", 0.1667, 0.8333, 0.405], ["C", 0.0, 0.0, 0.405], ["C", 0.1667, 0.3333, 0.405], ["C", 0.3333, 0.6667, 0.405], ["C", 0.3333, 0.1667, 0.405], ["C", 0.5, 0.5, 0.405], ["C", 0.6667, 0.8333, 0.405], ["C", 0.5, 1.0, 0.405], ["C", 0.6667, 0.3333, 0.405], ["C", 0.8333, 0.6667, 0.405], ["C", 0.8333, 0.1667, 0.405], ["Si", 1.0, 0.5, 0.3651], ["Si", 0.1667, 0.8333, 0.3651], ["Si", 0.0, 0.0, 0.3651], ["Si", 0.1667, 0.3333, 0.3651], ["Si", 0.3333, 0.6667, 0.3651], ["Si", 0.3333, 0.1667, 0.3651], ["Si", 0.5, 0.5, 0.3651], ["Si", 0.6667, 0.8333, 0.3651], ["Si", 0.5, 1.0, 0.3651], ["Si", 0.6667, 0.3333, 0.3651], ["Si", 0.8333, 0.6667, 0.3651], ["Si", 0.8333, 0.1667, 0.3651], ["C", 0.1667, 0.6667, 0.3518], ["C", 0.3333, 0.0, 0.3518], ["C", 0.1667, 0.1667, 0.3518], ["C", 0.3333, 0.5, 0.3518], ["C", 0.5, 0.8333, 0.3518], ["C", 0.5, 0.3333, 0.3518], ["C", 0.6667, 0.6667, 0.3518], ["C", 0.8333, 0.0, 0.3518], ["C", 0.6667, 0.1667, 0.3518], ["C", 0.8333, 0.5, 0.3518], ["C", 0.0, 0.8333, 0.3518], ["C", 0.0, 0.3333, 0.3518], ["H", 0.1667, 0.6667, 0.3293], ["H", 0.3333, 0.0, 0.3293], ["H", 0.1667, 0.1667, 0.3293], ["H", 0.3333, 0.5, 0.3293], ["H", 0.5, 0.8333, 0.3293], ["H", 0.5, 0.3333, 0.3293], ["H", 0.6667, 0.6667, 0.3293], ["H", 0.8333, 0.0, 0.3293], ["H", 0.6667, 0.1667, 0.3293], ["H", 0.8333, 0.5, 0.3293], ["H", 0.0, 0.8333, 0.3293], ["H", 0.0, 0.3333, 0.3293], ["Si", 0.0012, 0.5068, 0.9975], ["Si", 0.1656, 0.8368, 0.0006], ["Si", 0.0016, 0.9991, 0.0009], ["Si", 0.1659, 0.3345, 0.9949], ["Si", 0.3362, 0.6691, 0.9976], ["Si", 0.3261, 0.1666, 0.9999], ["Si", 0.4965, 0.5025, 0.0023], ["Si", 0.668, 0.8358, 0.0083], ["Si", 0.4954, 0.0049, 0.9993], ["Si", 0.6636, 0.3356, 0.9995], ["Si", 0.8367, 0.6723, 0.0017], ["Si", 0.8277, 0.1574, 0.9975], ["C", 0.1694, 0.6694, 0.0119], ["C", 0.3313, 0.0017, 0.0135], ["C", 0.1638, 0.1699, 0.0132], ["C", 0.33, 0.5016, 0.0126], ["C", 0.5, 0.8376, 0.0124], ["C", 0.4974, 0.3347, 0.0132], ["C", 0.6672, 0.6682, 0.0145], ["C", 0.8349, 0.0007, 0.0145], ["C", 0.6654, 0.1679, 0.012], ["C", 0.8327, 0.5019, 0.0128], ["C", 0.0008, 0.8342, 0.0148], ["C", 0.9964, 0.3334, 0.0098], ["Si", 0.1668, 0.666, 0.0522], ["Si", 0.3328, 0.0005, 0.053], ["Si", 0.1664, 0.1679, 0.0525], ["Si", 0.3308, 0.4989, 0.0524], ["Si", 0.4993, 0.834, 0.0536], ["Si", 0.4989, 0.3328, 0.0529], ["Si", 0.6671, 0.6665, 0.0545], ["Si", 0.8345, 0.0012, 0.0541], ["Si", 0.6668, 0.1676, 0.0523], ["Si", 0.8338, 0.4998, 0.0527], ["Si", 0.0009, 0.8336, 0.0537], ["Si", 0.9993, 0.3335, 0.0512], ["C", 0.1667, 0.5, 0.0662], ["C", 0.3333, 0.8333, 0.0662], ["C", 0.1667, 1.0, 0.0662], ["C", 0.3333, 0.3333, 0.0662], ["C", 0.5, 0.6667, 0.0662], ["C", 0.5, 0.1667, 0.0662], ["C", 0.6667, 0.5, 0.0662], ["C", 0.8333, 0.8333, 0.0662], ["C", 0.6667, 1.0, 0.0662], ["C", 0.8333, 0.3333, 0.0662], ["C", 0.0, 0.6667, 0.0662], ["C", 0.0, 0.1667, 0.0662], ["Si", 0.1667, 0.5, 0.1061], ["Si", 0.3333, 0.8333, 0.1061], ["Si", 0.1667, 1.0, 0.1061], ["Si", 0.3333, 0.3333, 0.1061], ["Si", 0.5, 0.6667, 0.1061], ["Si", 0.5, 0.1667, 0.1061], ["Si", 0.6667, 0.5, 0.1061], ["Si", 0.8333, 0.8333, 0.1061], ["Si", 0.6667, 1.0, 0.1061], ["Si", 0.8333, 0.3333, 0.1061], ["Si", 0.0, 0.6667, 0.1061], ["Si", 0.0, 0.1667, 0.1061], ["C", 0.1667, 0.6667, 0.1194], ["C", 0.3333, 0.0, 0.1194], ["C", 0.1667, 0.1667, 0.1194], ["C", 0.3333, 0.5, 0.1194], ["C", 0.5, 0.8333, 0.1194], ["C", 0.5, 0.3333, 0.1194], ["C", 0.6667, 0.6667, 0.1194], ["C", 0.8333, 0.0, 0.1194], ["C", 0.6667, 0.1667, 0.1194], ["C", 0.8333, 0.5, 0.1194], ["C", 0.0, 0.8333, 0.1194], ["C", 0.0, 0.3333, 0.1194], ["Si", 0.1667, 0.6667, 0.1591], ["Si", 0.3333, 0.0, 0.1591], ["Si", 0.1667, 0.1667, 0.1591], ["Si", 0.3333, 0.5, 0.1591], ["Si", 0.5, 0.8333, 0.1591], ["Si", 0.5, 0.3333, 0.1591], ["Si", 0.6667, 0.6667, 0.1591], ["Si", 0.8333, 0.0, 0.1591], ["Si", 0.6667, 0.1667, 0.1591], ["Si", 0.8333, 0.5, 0.1591], ["Si", 0.0, 0.8333, 0.1591], ["Si", 0.0, 0.3333, 0.1591], ["C", 1.0, 0.5, 0.1723], ["C", 0.1667, 0.8333, 0.1723], ["C", 0.0, 0.0, 0.1723], ["C", 0.1667, 0.3333, 0.1723], ["C", 0.3333, 0.6667, 0.1723], ["C", 0.3333, 0.1667, 0.1723], ["C", 0.5, 0.5, 0.1723], ["C", 0.6667, 0.8333, 0.1723], ["C", 0.5, 1.0, 0.1723], ["C", 0.6667, 0.3333, 0.1723], ["C", 0.8333, 0.6667, 0.1723], ["C", 0.8333, 0.1667, 0.1723], ["Si", 1.0, 0.5, 0.2122], ["Si", 0.1667, 0.8333, 0.2122], ["Si", 0.0, 0.0, 0.2122], ["Si", 0.1667, 0.3333, 0.2122], ["Si", 0.3333, 0.6667, 0.2122], ["Si", 0.3333, 0.1667, 0.2122], ["Si", 0.5, 0.5, 0.2122], ["Si", 0.6667, 0.8333, 0.2122], ["Si", 0.5, 1.0, 0.2122], ["Si", 0.6667, 0.3333, 0.2122], ["Si", 0.8333, 0.6667, 0.2122], ["Si", 0.8333, 0.1667, 0.2122], ["C", 0.1667, 0.6667, 0.2254], ["C", 0.3333, 0.0, 0.2254], ["C", 0.1667, 0.1667, 0.2254], ["C", 0.3333, 0.5, 0.2254], ["C", 0.5, 0.8333, 0.2254], ["C", 0.5, 0.3333, 0.2254], ["C", 0.6667, 0.6667, 0.2254], ["C", 0.8333, 0.0, 0.2254], ["C", 0.6667, 0.1667, 0.2254], ["C", 0.8333, 0.5, 0.2254], ["C", 0.0, 0.8333, 0.2254], ["C", 0.0, 0.3333, 0.2254], ["H", 0.1667, 0.6667, 0.248], ["H", 0.3333, 0.0, 0.248], ["H", 0.1667, 0.1667, 0.248], ["H", 0.3333, 0.5, 0.248], ["H", 0.5, 0.8333, 0.248], ["H", 0.5, 0.3333, 0.248], ["H", 0.6667, 0.6667, 0.248], ["H", 0.8333, 0.0, 0.248], ["H", 0.6667, 0.1667, 0.248], ["H", 0.8333, 0.5, 0.248], ["H", 0.0, 0.8333, 0.248], ["H", 0.0, 0.3333, 0.248], ["O", 0.3467, 0.0918, 0.7264], ["O", 0.3633, 0.6847, 0.9638], ["O", 0.1233, 0.785, 0.6697], ["Y", 0.1402, 0.967, 0.638], ["O", 0.7836, 0.3499, 0.7958], ["O", 0.8466, 0.6804, 0.6126], ["N", 0.0207, 0.4827, 0.677], ["O", 0.149, 0.8355, 0.9661], ["N", 0.8287, 0.6101, 0.6966], ["O", 0.9474, 0.264, 0.9069], ["Y", 0.7416, 0.7338, 0.8928], ["Y", 0.9449, 0.2631, 0.6346], ["O", 0.5766, 0.0339, 0.6707], ["N", 0.53, 0.3711, 0.6703], ["Y", 0.326, 0.2554, 0.699], ["O", 0.9334, 0.4173, 0.8539], ["Ta", 0.0829, 0.3514, 0.6943], ["Y", 0.6541, 0.1659, 0.7701], ["O", 0.4782, 0.9916, 0.6121], ["N", 0.2598, 0.4068, 0.6752], ["O", 0.3655, 0.7447, 0.6679], ["O", 0.9238, 0.9197, 0.9088], ["Y", 0.7833, 0.0147, 0.8298], ["O", 0.0372, 0.6194, 0.8143], ["Y", 0.5655, 0.877, 0.6374], ["Y", 0.3627, 0.9082, 0.6963], ["N", 0.1324, 0.1519, 0.8653], ["O", 0.275, 0.9297, 0.86], ["N", 0.6767, 0.7598, 0.8458], ["Y", 0.1012, 0.9463, 0.8798], ["N", 0.5019, 0.394, 0.9186], ["O", 0.6371, 0.1491, 0.9154], ["Y", 0.2087, 0.7003, 0.7788], ["N", 0.6388, 0.9961, 0.7974], ["O", 0.3189, 0.1588, 0.9663], ["Y", 0.6483, 0.4104, 0.7124], ["O", 0.1504, 0.7005, 0.7274], ["N", 0.3754, 0.388, 0.8129], ["Y", 0.9713, 0.956, 0.7628], ["O", 0.8148, 0.587, 0.9176], ["Ta", 0.0066, 0.6933, 0.9419], ["O", 0.5217, 0.8394, 0.7166], ["Y", 0.707, 0.5797, 0.6474], ["O", 0.5166, 0.5305, 0.968], ["Y", 0.6085, 0.9451, 0.9371], ["Y", 0.846, 0.3129, 0.9399], ["Y", 0.4195, 0.6215, 0.8305], ["N", 0.9203, 0.9186, 0.8078], ["O", 0.3932, 0.6375, 0.7783], ["Y", 0.4647, 0.6311, 0.6931], ["O", 0.5857, 0.7383, 0.9214], ["O", 0.1008, 0.455, 0.7831], ["Ta", 0.6477, 0.4977, 0.9439], ["O", 0.8344, 0.6777, 0.9669], ["O", 0.1879, 0.1435, 0.7707], ["Y", 0.3583, 0.523, 0.9346], ["O", 0.1669, 0.8181, 0.6116], ["O", 0.3598, 0.678, 0.6119], ["N", 0.7738, 0.0899, 0.613], ["N", 0.9443, 0.1713, 0.6791], ["Y", 0.5673, 0.8345, 0.7618], ["Ta", 0.5388, 0.358, 0.8134], ["Y", 0.736, 0.0564, 0.7046], ["O", 0.9262, 0.7418, 0.8595], ["Y", 0.0136, 0.1288, 0.9359], ["O", 0.1327, 0.3183, 0.7306], ["O", 0.795, 0.9644, 0.743], ["O", 0.7035, 0.5583, 0.8064], ["O", 0.6236, 0.7235, 0.6606], ["Ta", 0.0185, 0.639, 0.6965], ["O", 0.002, 0.4815, 0.6125], ["Ta", 0.8189, 0.7348, 0.8268], ["O", 0.3292, 0.7696, 0.8218], ["Ta", 0.3087, 0.0425, 0.764], ["N", 0.3267, 0.1651, 0.6154], ["O", 0.6528, 0.0684, 0.857], ["Y", 0.3463, 0.3685, 0.6344], ["N", 0.1733, 0.3417, 0.959], ["Y", 0.1601, 0.6886, 0.8575], ["O", 0.4848, 0.0032, 0.9648], ["O", 0.9998, 0.0037, 0.6118], ["Ta", 0.9636, 0.4164, 0.8118], ["Y", 0.5151, 0.1757, 0.6427], ["O", 0.6709, 0.3417, 0.6136], ["O", 0.9903, 0.9843, 0.9676], ["Y", 0.4618, 0.0122, 0.831], ["Y", 0.7152, 0.2724, 0.8736], ["O", 0.3103, 0.0681, 0.6714], ["O", 0.1533, 0.3298, 0.6115], ["N", 0.267, 0.557, 0.8667], ["N", 0.8095, 0.1165, 0.9619], ["Y", 0.3046, 0.4119, 0.7634], ["O", 0.6968, 0.2189, 0.7255], ["N", 0.9984, 0.5331, 0.9608], ["N", 0.4585, 0.1724, 0.7911], ["N", 0.4655, 0.448, 0.7284], ["Y", 0.1595, 0.1728, 0.8207], ["Y", 0.458, 0.1699, 0.935], ["O", 0.9918, 0.2459, 0.8238], ["O", 0.5278, 0.5217, 0.6113], ["O", 0.1077, 0.7478, 0.9078], ["O", 0.1303, 0.8712, 0.7718], ["Y", 0.0839, 0.3319, 0.8701], ["Y", 0.1781, 0.6497, 0.6387], ["N", 0.5504, 0.2766, 0.847], ["O", 0.4032, 0.9256, 0.7616], ["N", 0.6534, 0.3397, 0.9624]]}, "definitions": "The barrier for holes is the channel's valence edge less the insulator's, and that for electrons is the insulator's conduction edge less the channel's. By our own rule, the glass's valence edge passes over one filled level for every 20 anions, which in oxides usually puts it 0.2 to 0.7 eV under the highest, and with nitrogen can put it further. Its conduction edge passes over up to as many empty levels that are spread over fewer than ten atoms.", "run_times": ["r²SCAN and HSE06 on the channel's crystal (8 atoms): 8 s on 16 vCPUs (Intel Xeon).", "melt, quench and vibrations of the glass with PET-MAD, 6 runs (99 atoms): 2,468 to 2,972 s each on 4 vCPUs (AMD EPYC).", "r²SCAN relaxation of the glass in the DFT code, 6 runs (99 atoms): 147 to 1,969 s each on 16 vCPUs (AMD EPYC, Intel Xeon).", "levels of the glass in the DFT code, once with HSE06 and twice with dielectric-dependent PBE0, 6 runs (99 atoms): 269 to 788 s each on 16 vCPUs (Intel Xeon).", "melt and quench of the insulator on the channel with PET-MAD, 10 runs (275 atoms): 1,098 to 1,495 s each on 16 vCPUs (AMD EPYC).", "r²SCAN relaxation of the stack in the DFT code, 10 runs (371 atoms): 267 to 527 s each on 16 vCPUs (AMD EPYC, Intel Xeon)."]}